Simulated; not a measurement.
{"formula": "K2Ba2O3", "space_group": "C2/m", "property": "relaxed structure and formation energy", "method": {"name": "r²SCAN+rVV10", "program": "dft"}, "notes": ["A learned potential took the relaxation's first steps, and DFT finished it. No distortion of lower symmetry was looked for, except any that an order of spins or orbitals brings, so the crystal may be unstable against one.", "The hull is built from a list of measured and predicted phases of these elements, in the same method. Most of those were relaxed by a learned potential and then loosely by DFT, which in a few left the potential's cell as it was.", "A label such as O1 counts that element's sites, in the structure's order.", "The formation energy is relative to bcc K, bcc Ba and O₂ molecules.", "The gap in r²SCAN+rVV10 is typically 20 to 30% too narrow, by our tests."], "structure": {"cell": {"a": 13.156, "b": 3.906, "c": 6.727, "beta": 105.27}, "sites": [["K", "4i", 0.1568, 0, 0.3576], ["Ba", "4i", 0.3765, 0, 0.102], ["O", "2a", 0, 0, 0], ["O", "4i", 0.2327, 0, 0.7703]], "relaxed_in": "r²SCAN+rVV10", "before_relaxation": {"source": "a calculated one from the Alexandria database", "space_group": "C2/m", "cell": {"a": 13.417, "b": 3.971, "c": 6.878, "beta": 104.28}, "sites": [["K", "4i", 0.1566, 0, 0.3599], ["Ba", "4i", 0.3747, 0, 0.0963], ["O", "2a", 0, 0, 0], ["O", "4i", 0.2331, 0, 0.7695]]}}, "values": {"formation_energy_eV_per_atom": -2.088, "energy_above_hull_meV_per_atom": 50, "cohesive_energy_eV_per_atom": 4.21, "band_gap_eV": 1.22, "gap_is_direct": false, "least_direct_gap_eV": 1.6, "density_g_per_cm3": 3.99, "volume_Å3_per_atom": 23.82, "magnetic_order": "none", "dimensions_of_bonding": 3, "is_polar": false, "nearest_neighbours_Å": {"Ba–O": 2.52, "K–O": 2.69}, "neighbours": {"K": "4 O (1 at 2.69, 2 at 2.71 and 1 at 2.73 Å) [KO₄, with angles of 92, 94, 104 and 154°]", "Ba": "5 O (1 at 2.52, 2 at 2.70 and 2 at 2.74 Å) [BaO₅ square pyramid]", "O1": "2 K at 2.73 Å and 4 Ba at 2.74 Å", "O2": "3 Ba (1 at 2.52 and 2 at 2.70 Å) and 3 K (1 at 2.69 and 2 at 2.71 Å)"}, "shortest_distances_of_other_pairs_Å": {"K–K": 3.32, "K–Ba": 3.58, "Ba–Ba": 3.79}, "lowest_mixture_of_other_formulas": [{"formula": "BaO", "space_group": "Fm-3m", "share_of_atoms": 0.571, "formation_energy_eV_per_atom": -2.831, "structure_is_from": "the Materials Project"}, {"formula": "K2O", "space_group": "Fm-3m", "share_of_atoms": 0.429, "formation_energy_eV_per_atom": -1.214, "structure_is_from": "the Materials Project"}], "energy_above_that_mixture_meV_per_atom": 50}, "notes_on_the_results": {"notes": ["Through its 5 O, Ba shares edges with 5 Ba, and corners with 2 Ba (Ba–O–Ba 180°). That count leaves out K.", "Learned potentials relaxed some other structures of this formula and put them higher, and DFT didn't calculate them, so one may still be lower. The nearest are in space groups P4_32_12 and P2_1/c, and are estimated to lie about 20 and 20 meV per atom higher.", "The relaxed crystal is itself among the listed phases, one from Alexandria.", "No moments survive from a start with parallel spins.", "The band gap is indirect, from the zone-boundary point k = (0.5, 0.5, −0.5) to Γ. The least direct gap lies at Γ. Here k is in the reciprocal axes of the conventional cell."], "on_the_method": {"known_error": "On compounds with a large volume per atom in our tests, it missed measured formation enthalpies by 0.06 eV per atom and volumes by 1.7% on average. Its competing phases and elements may have used any of our builds. Put on one zero, their energies agreed within 0.13 meV per atom in nine of ten, but about one magnetic run in fifty ended in another state."}}, "run_times": {"relaxation_and_ground_state": ["The learned potential PET-MAD, first guess at the structure, which DFT may not use (7 atoms): 12 s on 4 vCPUs (Intel Xeon).", "r²SCAN+rVV10 single point, 2 runs (7 atoms): 12 s (72 k-points, spin-polarised) and 14 s (240 k-points) on 4 vCPUs (Intel Xeon).", "r²SCAN+rVV10 relaxation (7 atoms, 72 k-points, 6 steps): 21 s on 4 vCPUs (Intel Xeon).", "r²SCAN+rVV10 single point with band energies (7 atoms, 72 k-points, bands at 113 k-points): 6 s on 16 vCPUs (Intel Xeon).", "r²SCAN+rVV10 single point with band energies (7 atoms, 72 k-points, bands at 19 k-points): 11 s on 4 vCPUs (Intel Xeon).", "Together these used 6.3 vCPU-minutes."]}}